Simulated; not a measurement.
{"material": "amorphous Ni₆₀Hf₃₁Ta₉", "family": "amorphous metals", "design": {"base": "Ni", "second": "Hf", "second_percent": 31, "third": "Ta", "third_percent": 9, "fourth": null, "fourth_percent": 0}, "nominal_atomic_percent": {"Hf": 31.0, "Ni": 60.0, "Ta": 9.0}, "method": "One cell of this glass, which learned potentials quenched from the melt and DFT then relaxed. One cell's values scatter about the glass's. So fast a quench leaves more disorder than a real glass has, and the composition may really crystallise or unmix. VASP then calculated the cells in r²SCAN at one k-point, without spin. A cell counts as relaxed if no force is over 0.15 eV/Å. For the moduli, our DFT code relaxed the atoms of this cell further, to a tolerance of 0.01 eV/Å, in r²SCAN at one k-point, at VASP's volume and with spin treated as in VASP. No atom moved by more than 0.02 Å. Our DFT code then relaxed the atoms again under each of six strains, at ±1%. A cell gives no moduli if an atom then moves by over 0.15 Å. One k-point is coarse for a metal, so a finer mesh could move the moduli either way. The moduli are Voigt's averages, an upper bound. Neighbours are counted within the mean of their solid-angle shells, and their means are over the atoms. The mean bond length averages each kind of bond's median. The formation energy is from the elements' crystals and molecules, whose runs had their own cutoff and k-meshes, with no correction.", "check_against_measurements": {"summary": "Against measurements on amorphous metals, this method's mean error, and its root-mean-square error in a change, were: density 3% high and 9% (31 cases); Young's modulus 9% low and 17% (58 cases, and 2 with no value). Over amorphous materials of all sorts, they were 1% high and 2% for 50 bond lengths, and 1% high and 13% for 53 coordination numbers. No formation energy or thermal conductivity was compared. Magnetisations were compared almost only for alloys rich in Fe, Co and Ni. The spins start parallel, so a dilute alloy can keep a moment here and really be no ferromagnet, as Co₄₅Y₅₅ did, with 0.12 T. Moduli for which DFT relaxed the atoms under strain, as here, weren't compared with measurements. In those that were, a learned potential proposed how the atoms shift, which relaxes them less fully, and so gives stiffer values. So this record's method is probably further below measured moduli, on average, than that comparison shows.", "properties": {"density": {"bar": "missed, with an error in a change of 9%, against a bar of 5.5% and 80% for predicting no change", "least_change_taken_as_resolved": "10%"}, "Young's modulus": {"bar": "unchecked", "least_change_taken_as_resolved": "22%"}}}, "known_limit": "The mean bond length averages each kind of bond's median length, by their numbers. So it isn't a true mean, and can't show a tail of long bonds.", "atoms_in_the_cell": {"Hf": 31, "Ni": 59, "Ta": 8}, "density_g_per_cm3": 12.281, "youngs_modulus_gpa": 108.979, "mean_coordination": 12.122, "mean_bond_length_angstrom": 2.735, "formation_energy_ev_per_atom": -0.348, "bulk_modulus_gpa": 176.775, "shear_modulus_gpa": 38.998, "failures": [], "structure_from_the_learned_potential": {"cubic_cell_side_angstrom": 11.227, "positions_angstrom": {"Hf": [[3.05, 1.618, 3.83], [5.49, 6.321, 6.993], [0.592, 8.411, 3.228], [8.336, 7.796, 7.41], [7.39, 3.795, 4.232], [5.262, 2.336, 8.878], [8.877, 8.019, 4.3], [2.294, 3.574, 9.082], [1.7, 3.965, 5.849], [7.201, 10.873, 1.626], [10.76, 6.222, 5.969], [0.272, 10.942, 1.128], [2.176, 6.549, 7.587], [10.781, 2.398, 8.257], [4.604, 9.127, 1.008], [7.022, 9.77, 9.63], [6.667, 10.244, 5.063], [4.077, 10.89, 7.777], [8.49, 4.802, 7.928], [2.097, 2.65, 0.968], [7.824, 7.728, 0.897], [5.486, 1.652, 5.77], [1.662, 10.728, 5.646], [8.514, 1.624, 6.371], [4.05, 8.187, 4.017], [3.676, 4.752, 2.848], [1.818, 7.343, 10.564], [10.788, 10.057, 9.26], [8.821, 4.517, 1.398], [5.095, 1.747, 0.867], [5.13, 6.061, 0.108]], "Ni": [[0.651, 0.953, 3.25], [0.324, 3.96, 10.722], [2.573, 10.203, 3.222], [2.85, 6.967, 1.854], [6.986, 3.464, 10.897], [9.071, 10.286, 11.203], [6.562, 7.276, 9.298], [5.469, 6.802, 2.38], [7.637, 6.166, 3.105], [1.068, 3.498, 3.367], [1.413, 5.981, 4.017], [10.845, 2.589, 1.413], [3.993, 4.224, 7.326], [8.999, 8.136, 9.88], [6.608, 8.803, 2.934], [9.414, 0.711, 2.139], [7.824, 5.709, 10.462], [3.201, 1.419, 10.126], [8.533, 10.142, 6.785], [9.995, 5.141, 3.77], [1.825, 9.144, 8.037], [6.152, 4.354, 1.864], [7.61, 2.317, 1.787], [4.297, 3.692, 5.087], [8.871, 0.381, 8.772], [10.602, 0.121, 6.971], [6.637, 0.361, 7.76], [5.46, 2.407, 3.258], [3.413, 6.011, 5.389], [6.513, 7.698, 5.13], [7.807, 2.529, 8.718], [6.043, 4.741, 9.036], [9.915, 6.892, 2.063], [4.361, 3.707, 10.832], [1.56, 0.614, 8.198], [6.085, 9.045, 7.339], [6.451, 3.79, 6.72], [5.637, 5.578, 4.433], [2.005, 9.111, 1.132], [3.829, 8.501, 6.6], [0.69, 1.354, 10.387], [3.859, 5.8, 9.237], [9.467, 9.454, 2.248], [2.541, 5.09, 0.154], [1.764, 7.967, 5.488], [10.817, 8.451, 0.379], [9.338, 3.876, 10.046], [8.077, 5.838, 5.652], [0.051, 4.942, 8.276], [11.004, 7.488, 8.427], [10.015, 3.802, 6.004], [7.62, 1.165, 3.931], [3.007, 1.824, 6.585], [5.033, 11.054, 2.98], [6.979, 0.944, 10.473], [3.025, 0.198, 1.263], [4.086, 10.734, 5.188], [4.848, 10.855, 10.357], [0.379, 1.814, 5.6]], "Ta": [[9.918, 10.854, 4.372], [9.977, 2.521, 3.791], [10.825, 8.971, 6.331], [10.308, 6.151, 10.461], [0.66, 5.383, 1.73], [2.376, 10.327, 10.206], [4.293, 8.29, 9.151], [9.293, 1.622, 10.928]]}}, "structure_relaxed_by_dft": {"cubic_cell_side_angstrom": 11.219, "positions_angstrom": {"Hf": [[3.06, 1.646, 3.827], [5.5, 6.317, 6.987], [0.538, 8.461, 3.327], [8.397, 7.683, 7.546], [7.446, 3.785, 4.237], [5.221, 2.313, 8.868], [8.792, 8.028, 4.339], [2.26, 3.598, 9.076], [1.675, 3.933, 5.822], [7.166, 10.868, 1.597], [10.746, 6.228, 5.884], [0.298, 10.921, 1.18], [2.181, 6.522, 7.559], [10.804, 2.358, 8.246], [4.59, 9.119, 1.023], [6.968, 9.774, 9.648], [6.64, 10.226, 5.102], [4.116, 10.859, 7.733], [8.479, 4.668, 7.778], [2.078, 2.66, 0.981], [7.808, 7.693, 0.914], [5.474, 1.646, 5.777], [1.673, 10.696, 5.657], [8.542, 1.558, 6.343], [3.903, 8.143, 3.975], [3.639, 4.76, 2.858], [1.776, 7.352, 10.525], [10.841, 10.051, 9.321], [8.808, 4.526, 1.348], [5.109, 1.83, 0.866], [5.157, 6.029, 0.131]], "Ni": [[0.704, 1.002, 3.24], [0.287, 3.97, 10.716], [2.555, 10.244, 3.22], [2.986, 6.921, 1.756], [6.999, 3.487, 10.865], [9.078, 10.31, 0.017], [6.491, 7.309, 9.327], [5.502, 6.798, 2.417], [7.649, 6.131, 3.095], [1.044, 3.573, 3.339], [1.451, 6.045, 3.974], [10.822, 2.586, 1.432], [3.964, 4.244, 7.327], [9.037, 8.236, 9.962], [6.574, 8.834, 2.926], [9.393, 0.684, 2.114], [7.811, 5.727, 10.335], [3.186, 1.45, 10.147], [8.506, 10.081, 6.838], [10.075, 5.094, 3.716], [1.851, 9.138, 8.049], [6.176, 4.362, 1.89], [7.653, 2.33, 1.777], [4.251, 3.665, 5.109], [8.892, 0.35, 8.805], [10.586, 0.087, 7.018], [6.653, 0.356, 7.776], [5.492, 2.432, 3.261], [3.399, 5.988, 5.389], [6.376, 7.706, 5.097], [7.777, 2.471, 8.67], [6.013, 4.704, 8.994], [9.876, 6.911, 2.124], [4.352, 3.717, 10.784], [1.598, 0.593, 8.213], [6.151, 8.995, 7.35], [6.389, 3.786, 6.678], [5.658, 5.5, 4.444], [2.009, 9.087, 1.178], [3.898, 8.508, 6.549], [0.688, 1.34, 10.401], [3.877, 5.796, 9.236], [9.401, 9.443, 2.262], [2.533, 5.081, 0.106], [1.765, 7.96, 5.569], [10.842, 8.434, 0.458], [9.306, 3.875, 9.943], [8.002, 5.87, 5.62], [11.214, 4.942, 8.192], [11.056, 7.477, 8.428], [10.058, 3.774, 5.962], [7.578, 1.149, 3.905], [2.969, 1.819, 6.598], [5.071, 11.122, 3.007], [6.993, 0.97, 10.484], [3.079, 0.206, 1.258], [4.094, 10.725, 5.151], [4.848, 10.891, 10.417], [0.332, 1.751, 5.613]], "Ta": [[9.946, 10.84, 4.364], [9.974, 2.48, 3.768], [10.761, 8.974, 6.34], [10.261, 6.154, 10.389], [0.656, 5.483, 1.669], [2.409, 10.331, 10.228], [4.262, 8.287, 9.116], [9.333, 1.654, 10.916]]}}, "run_times": ["melt and quench on the learned potential PET-MAD-S 1.6, 5 runs (96 to 102 atoms): 3,727 to 4,488 s each on 4 vCPUs (AMD EPYC, Intel Xeon).", "tight r²SCAN relaxation in our DFT code, 6 runs (96 to 102 atoms): 56 to 134 s each on 16 vCPUs (AMD EPYC, Intel Xeon).", "r²SCAN relaxations in our DFT code at a strain of each sign, 22 runs (96 to 102 atoms): 78 to 469 s each on 16 vCPUs (AMD EPYC, Intel Xeon)."]}